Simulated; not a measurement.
{"formula": "La5AuZn2", "space_group": "I4/mcm", "property": "electric field gradients and quadrupole couplings", "method": {"name": "r²SCAN", "program": "dft", "known_error": "These runs use the DFT code's usual PAW data, as the ground state did."}, "notes": ["The gradients are for atoms at rest. Vzz is the tensor's principal value of largest size. A coupling is the size of eQVzz/h, for the isotope's tabulated quadrupole moment Q (Stone, IAEA, INDC(NDS)-0833, 2021). A site's number counts its element's sites in the structure's order.", "Spin–orbit coupling is left out, which can move the gradients at and beside Au. In our tests it moved some heavy elements' by next to nothing, and Bi's in Bi₂Se₃ by over half.", "The gradients are those of the magnetic state, whose order, uneven filling of the orbitals or slight distortion can give a site a gradient or an asymmetry that the structure's symmetry forbids. Where it makes a site's atoms differ, the largest is given. An NQR line leaves out the hyperfine field of that order, which would split it."], "caution": "Some of these results are doubtful; see the notes after them.", "values": {"sites": {"La1": {"Vzz_1e21_V_per_m2": 9.78, "asymmetry": 0.0, "isotope": "139La", "quadrupole_coupling_size_MHz": 48.7, "highest_NQR_line_MHz": 10.4}, "La2": {"Vzz_1e21_V_per_m2": 4.87, "asymmetry": 0.33, "isotope": "139La", "quadrupole_coupling_size_MHz": 24.2, "highest_NQR_line_MHz": 5.14}, "Au": {"Vzz_1e21_V_per_m2": -9.04, "asymmetry": 0.0, "Vzz_axis": "along c", "isotope": "197Au", "quadrupole_coupling_size_MHz": 120, "highest_NQR_line_MHz": 59.8}, "Zn": {"Vzz_1e21_V_per_m2": 3.46, "asymmetry": 0.79, "isotope": "67Zn", "quadrupole_coupling_size_MHz": 10.2, "highest_NQR_line_MHz": 2.79}}}, "structure": {"cell": {"a": 7.642, "c": 16.189}, "sites": [["La", "4c", 0, 0, 0], ["La", "16l", 0.1724, 0.6724, 0.1514], ["Au", "4a", 0, 0, 0.25], ["Zn", "8h", 0.3844, 0.8844, 0]], "relaxed_in": "r²SCAN", "starting_structure": "a calculated one from the Alexandria database"}, "ground_state": {"method": "r²SCAN", "program": "dft", "energy_above_hull_meV_per_atom": 42, "magnetic_order": "antiferromagnetic"}, "notes_on_the_results": {"notes": ["The gradient at Au is less sure than the known error says. Those of linear gold(I) were 11 to 38% too small, and those of square-planar gold(III) up to 1.9 mm/s off, most of all where the measured one is near zero.", "At La1, La2 and Zn, a coarser mesh of k-points may change the gradient by up to a quarter, or by 0.04 × 10²¹ V/m² where it is small.", "The remaining notes are on the crystal's structure and ground state.", "DFT often gives a metal weak moments that the real one lacks, so this one's may not be real."]}, "run_times": {"this_property": ["r²SCAN single point with electric field gradients (16 atoms, 392 k-points, spin-polarised): 2.8 min on 16 vCPUs (Intel Xeon).", "r²SCAN single point with electric field gradients on a coarser k-mesh as a check (16 atoms, 200 k-points, spin-polarised): 6.3 min on 4 vCPUs (Intel Xeon).", "Together these used 70 vCPU-minutes."]}}